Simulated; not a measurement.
{"formula": "Rb3Mn2GeBr9", "space_group": "P-3m1", "property": "electric field gradients and quadrupole couplings", "method": {"name": "r²SCAN+U+rVV10 (U = 1.7 eV on Mn)", "program": "dft", "known_error": "In our tests on 74 crystals, none a known magnet or with a U, 83 quadrupole couplings lay typically 10% from the measured ones, but small ones can be far off, and in four salts with nearly degenerate d orbitals Fe's Mössbauer splittings were mostly 1.6 to 3 times too large."}, "notes": ["The gradients are for atoms at rest. Vzz is the tensor's principal value of largest size. A coupling is the size of eQVzz/h, for the isotope's tabulated quadrupole moment Q (Stone, IAEA, INDC(NDS)-0833, 2021). A site's number counts its element's sites in the structure's order.", "The gradients are those of the magnetic state, whose order, uneven filling of the orbitals or slight distortion can give a site a gradient or an asymmetry that the structure's symmetry forbids. Where it makes a site's atoms differ, the largest is given. An NQR line leaves out the hyperfine field of that order, which would split it.", "The remaining notes are on the crystal's structure and ground state.", "In our tests on five chlorides and bromides, the gap in r²SCAN with a U was up to 1.5 eV too narrow.", "r²SCAN+U+rVV10 can choose the wrong magnetic order, or give one to a crystal that really has none."], "caution": "The crystal's structure or ground state is in some doubt; see the notes after the results.", "structure": {"cell": {"a": 7.603, "c": 9.314}, "sites": [["Rb", "1a", 0, 0, 0], ["Rb", "2d", "1/3", "2/3", 0.3333], ["Mn", "2d", "1/3", "2/3", 0.8373], ["Ge", "1b", 0, 0, 0.5], ["Br", "3e", 0.5, 0, 0], ["Br", "6i", 0.1695, 0.8305, 0.6706]], "relaxed_in": "r²SCAN+U+rVV10 (U = 1.7 eV on Mn)", "starting_structure": "a calculated one from the Alexandria database"}, "values": {"sites": {"Rb1": {"Vzz_1e21_V_per_m2": -0.01, "asymmetry": 0.0, "isotope": "87Rb", "quadrupole_coupling_size_MHz": 0.032, "highest_NQR_line_MHz": 0.016}, "Rb2": {"Vzz_1e21_V_per_m2": 0.012, "asymmetry": 0.0, "isotope": "87Rb", "quadrupole_coupling_size_MHz": 0.039, "highest_NQR_line_MHz": 0.019}, "Mn": {"Vzz_1e21_V_per_m2": 0.051, "asymmetry": 0.0, "isotope": "55Mn", "quadrupole_coupling_size_MHz": 0.408, "highest_NQR_line_MHz": 0.122}, "Ge": {"Vzz_1e21_V_per_m2": 0.048, "asymmetry": 0.0, "isotope": "73Ge", "quadrupole_coupling_size_MHz": 0.226, "highest_NQR_line_MHz": 0.038}, "Br1": {"Vzz_1e21_V_per_m2": 21.6, "asymmetry": 0.0, "Vzz_axis": "towards a neighbouring Mn", "isotope": "79Br", "quadrupole_coupling_size_MHz": 161, "highest_NQR_line_MHz": 80.6}, "Br2": {"Vzz_1e21_V_per_m2": 24.9, "asymmetry": 0.0, "Vzz_axis": "along its bonds to Ge and Mn", "isotope": "79Br", "quadrupole_coupling_size_MHz": 186, "highest_NQR_line_MHz": 92.9}}}, "ground_state": {"method": "r²SCAN+U+rVV10", "program": "dft", "energy_above_hull_meV_per_atom": 31, "magnetic_order": "antiferromagnetic"}, "notes_on_the_results": {"notes": ["By Löwdin's projections, Br1's p orbital along the axis of Vzz holds 1.79 electrons, and the two across it 1.94 each on average; Br2's p orbital along the axis of Vzz holds 1.69 electrons, and the two across it 1.94 each on average. These counts move charge from anions to cations, so they compare only between sites with like neighbours, and to about 0.03 electron. In our tests such counts followed large changes of a gradient, but not always those of about 10%.", "The remaining notes are on the crystal's structure and ground state.", "In rougher runs, whose k-points may differ, another magnetic order lies only 1.9 meV per Mn above the one that is given, and has a gap in r²SCAN+U+rVV10 that is about 0.4 eV narrower."]}, "run_times": {"this_property": ["r²SCAN+U+rVV10 single point with electric field gradients (15 atoms, 100 k-points, spin-polarised): 30 s on 16 vCPUs (Intel Xeon).", "r²SCAN+U+rVV10 single point (15 atoms, 100 k-points, spin-polarised): 40 s on 16 vCPUs (Intel Xeon).", "Together these used 19 vCPU-minutes."]}}